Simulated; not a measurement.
{"material": "Au(001) on HfO₂(110) (polar orthorhombic hafnia structure)", "family": "metal films on oxides and halides", "design": {"metal": "Au(001)", "substrate": "o-HfO2(110)"}, "interface": "Au(001) on HfO₂(110) (polar orthorhombic hafnia structure)", "metal_structure": "fcc", "model": "A clean film on a clean face, at 0 K. It is strained to a common cell with at least six of its atoms to a layer, and never to a smaller one or a multiple of that, even where the two lattices match, so it usually meets the face at many different sites. The work of adhesion is the work to part them, or twice the metal's surface energy if that is less. The contact angle follows from it by the Young–Dupré equation.", "method": "r²SCAN+rVV10 with PAW at 450 eV, in the DFT code. The learned potential PET-MAD searched for the face's reconstruction and the film's placing, and DFT relaxed the lowest that it found, with the ceramic's lower half held and the film's outer layers rigid. There is no dipole correction. Each material's crystal and surface energy, and an insulator's band edges, were calculated once beforehand, and aren't among this design's timed runs.", "check_against_measurements": {"summary": "The work of adhesion was compared with published wetting, mostly read at second hand (Harding 1970, Ogino 1973, Li 1992, Gladkikh 2015, and others). Nearly all is of liquid drops, whose works were divided by 0.78, the median ratio of the liquids' measured tensions to the calculated surface energies. On 46 pairs, changes were 0.73 J/m² off, against 0.84 for predicting none, but changes of substrate alone were no better than predicting none, and Fe, Co and Ni on silica came out about 1 J/m² too low. So the least change is supported only for a change of metal. A single contact angle, fitted to all pairs, does better, at 0.60. Pairs that reacted in the laboratory were left out, though some are allowed here, such as Ti on MgO. The angle was not scored, and the height and the barrier are unchecked. Three pairs that were found later, on Y₂O₃ and BaTiO₃, were missed by 0.4 to 0.6 J/m², and leave those figures nearly as they are. Only 16 of the listed crystals were compared, so the rest are unchecked, as are films of Sb, Bi and compounds.", "properties": {"work of adhesion": {"bar": "missed, with an error in a change of 0.73 J/m² where at most 0.45 was allowed, and 73% of signs right where 80% were needed", "least_change_taken_as_resolved": "0.8 J/m²"}}, "failed": {"a work of adhesion's change between two substrates": "an error in a change of 0.68 J/m², against a bar of 0.45 and 0.60 for predicting no change"}}, "work_of_adhesion_J_per_m2": 1.14, "work_to_part_J_per_m2": 1.14, "work_to_part_before_sides_relax_J_per_m2": 1.31, "work_to_part_by_PET_MAD_J_per_m2": 0.59, "given_back_as_sides_relax_J_per_m2": {"film": 0.03, "ceramic": 0.14}, "contact_angle_degrees": 101, "metal_surface_energy_J_per_m2": 1.39, "ceramic_surface_energy_mean_of_both_faces_J_per_m2": 2.02, "first_layer_above_highest_ceramic_atom_angstrom": 2.3, "first_layer_to_nearest_ceramic_atom": {"Au–O": {"least_angstrom": 2.28, "mean_angstrom": 2.76, "film_atoms": 9, "film_atoms_near_the_least": 4, "near_means_within_angstrom": 0.35}, "Au–Hf": {"least_angstrom": 2.85, "mean_angstrom": 3.22, "film_atoms": 9, "film_atoms_near_the_least": 5, "near_means_within_angstrom": 0.35}}, "in_the_top_angstrom_of_a_cell_of_the_bare_face": "4 O and 2 Hf", "area_angstrom2": 73.1, "film_principal_strains": [0.0161, -0.0487], "angle_as_laid_between_film_shortest_in_plane_bond_and_face_shortest_repeat_degrees": 35.7, "k_mesh": [3, 3, 1], "electron_barrier_with_HSE06_edges_eV": 3.31, "ceramic_HSE06_gap_on_its_mesh_eV": 6.14, "barrier_range_over_the_middle_atoms_eV": 0.28, "barrier_definition": "The bulk's HSE06 conduction edge, lined up on the electrostatic potential at the slab's middle atoms, less the slab's r²SCAN+rVV10 Fermi level. The range is the span of those atoms' line-ups. That span is between single sites of a thin, relaxed slab, and isn't the mean's error. In 173 test designs the innermost atoms alone moved the mean by at most about 0.25 eV.", "bulk_HSE06_and_r2SCAN_edges_seconds_on_16_CPUs": 103, "crystals": ["HfO₂ is indexed in Pca21, with a = 5.230 Å, b = 5.018 Å, c = 5.045 Å, as DFT relaxed it. It started from the Materials Project's entry mp-685097, which PET-MAD relaxed first."], "structure_relaxed_by_PET_MAD": {"cell_angstrom": [[-7.248, 5.045, 0.0], [-7.248, -5.045, 0.0], [0.0, 0.0, 29.126]], "elements": ["O", "O", "O", "O", "O", "O", "Hf", "Hf", "Hf", "Hf", "O", "O", "O", "O", "Hf", "Hf", "Hf", "Hf", "O", "O", "O", "O", "O", "O", "O", "O", "O", "O", "O", "O", "Hf", "Hf", "Hf", "Hf", "O", "O", "O", "O", "Hf", "Hf", "Hf", "Hf", "O", "O", "O", "O", "O", "O", "O", "O", "O", "O", "O", "O", "Hf", "Hf", "Hf", "Hf", "O", "O", "O", "O", "Hf", "Hf", "Hf", "Hf", "O", "O", "O", "O", "O", "O", "Au", "Au", "Au", "Au", "Au", "Au", "Au", "Au", "Au", "Au", "Au", "Au", "Au", "Au", "Au", "Au", "Au", "Au", "Au", "Au", "Au", "Au", "Au", "Au", "Au", "Au", "Au", "Au", "Au", "Au", "Au", "Au", "Au", "Au", "Au", "Au"], "positions_angstrom": [[-2.454, 1.201, 5.5], [-9.702, 1.201, 5.5], [-6.848, 3.395, 5.515], [-6.848, -1.65, 5.515], [-9.609, -1.231, 5.672], [-2.361, -1.231, 5.672], [-4.039, 0.007, 5.947], [-11.287, 0.007, 5.947], [-0.706, -0.073, 5.973], [-7.954, -0.073, 5.973], [-5.944, 0.827, 6.04], [-13.192, 0.827, 6.04], [-11.689, -1.812, 6.796], [-4.441, -1.812, 6.796], [-9.733, -2.536, 7.228], [-9.733, 2.509, 7.228], [-6.286, 2.542, 7.247], [-6.286, -2.503, 7.247], [-8.044, -3.778, 7.596], [-8.044, 1.267, 7.596], [-3.631, 0.718, 7.706], [-10.879, 0.718, 7.706], [-8.005, -1.235, 7.702], [-8.005, 3.81, 7.702], [-5.897, 1.255, 9.059], [-5.897, -3.79, 9.059], [-10.331, -1.828, 9.101], [-3.083, -1.828, 9.101], [-5.81, 3.787, 9.154], [-5.81, -1.258, 9.154], [-0.362, 0.016, 9.394], [-7.61, 0.016, 9.394], [-4.152, -0.022, 9.566], [-11.4, -0.022, 9.566], [-2.184, 0.693, 9.977], [-9.432, 0.693, 9.977], [-7.925, -1.815, 10.432], [-7.929, 3.236, 10.444], [-5.974, 2.508, 10.845], [-5.976, -2.537, 10.847], [-9.753, -2.524, 10.996], [-9.753, 2.522, 11.008], [-4.32, 1.258, 11.23], [-11.565, 1.259, 11.227], [-7.052, 0.717, 11.293], [-7.044, -4.33, 11.289], [-11.46, -1.268, 11.323], [-4.206, -1.266, 11.335], [-2.165, 1.265, 12.694], [-9.423, 1.269, 12.72], [-6.467, 3.243, 12.724], [-6.47, -1.8, 12.726], [-9.302, -1.272, 12.774], [-2.065, -1.282, 12.812], [-3.838, -0.016, 13.109], [-11.094, -0.021, 13.083], [-0.376, -0.039, 13.128], [-7.621, -0.033, 13.132], [-5.648, 0.691, 13.635], [-12.894, 0.702, 13.623], [-11.402, -1.77, 14.24], [-4.158, -1.762, 14.297], [-9.425, -2.581, 14.441], [-9.434, 2.451, 14.486], [-6.067, 2.49, 14.549], [-6.07, -2.56, 14.553], [-7.766, -3.767, 14.652], [-7.76, 1.279, 14.671], [-3.203, 0.772, 14.924], [-10.469, 0.727, 14.933], [-7.719, -1.321, 14.891], [-7.711, 3.731, 14.895], [-14.87, -0.499, 17.274], [-17.345, 1.162, 17.209], [-18.936, -1.107, 17.298], [-20.454, -3.357, 17.34], [-19.721, 2.884, 17.282], [-21.264, 0.626, 17.359], [-22.91, -1.615, 17.298], [-16.52, -2.719, 17.44], [-25.314, 0.041, 17.082], [-12.807, -0.239, 19.417], [-15.285, 1.449, 19.362], [-16.9, -0.742, 19.43], [-18.479, -3.041, 19.474], [-17.666, 3.165, 19.318], [-19.27, 0.91, 19.44], [-20.906, -1.349, 19.453], [-21.708, 2.598, 19.46], [-23.316, 0.33, 19.433], [-14.847, -0.498, 21.576], [-17.263, 1.184, 21.576], [-18.874, -1.058, 21.576], [-20.485, -3.301, 21.576], [-19.679, 2.865, 21.576], [-21.29, 0.623, 21.576], [-22.901, -1.619, 21.576], [-16.458, -2.74, 21.576], [-25.317, 0.063, 21.576], [-12.834, -0.218, 23.626], [-15.25, 1.464, 23.626], [-16.861, -0.778, 23.626], [-18.471, -3.02, 23.626], [-17.666, 3.146, 23.626], [-19.277, 0.904, 23.626], [-20.887, -1.339, 23.626], [-21.693, 2.585, 23.626], [-23.304, 0.343, 23.626]]}, "structure_relaxed_by_DFT": {"cell_angstrom": [[-7.248, 5.045, 0.0], [-7.248, -5.045, 0.0], [0.0, 0.0, 29.126]], "elements": ["O", "O", "O", "O", "O", "O", "Hf", "Hf", "Hf", "Hf", "O", "O", "O", "O", "Hf", "Hf", "Hf", "Hf", "O", "O", "O", "O", "O", "O", "O", "O", "O", "O", "O", "O", "Hf", "Hf", "Hf", "Hf", "O", "O", "O", "O", "Hf", "Hf", "Hf", "Hf", "O", "O", "O", "O", "O", "O", "O", "O", "O", "O", "O", "O", "Hf", "Hf", "Hf", "Hf", "O", "O", "O", "O", "Hf", "Hf", "Hf", "Hf", "O", "O", "O", "O", "O", "O", "Au", "Au", "Au", "Au", "Au", "Au", "Au", "Au", "Au", "Au", "Au", "Au", "Au", "Au", "Au", "Au", "Au", "Au", "Au", "Au", "Au", "Au", "Au", "Au", "Au", "Au", "Au", "Au", "Au", "Au", "Au", "Au", "Au", "Au", "Au", "Au"], "positions_angstrom": [[-2.454, 1.201, 5.5], [-9.702, 1.201, 5.5], [-6.848, 3.395, 5.515], [-6.848, -1.65, 5.515], [-9.609, -1.231, 5.672], [-2.361, -1.231, 5.672], [-4.039, 0.007, 5.947], [-11.287, 0.007, 5.947], [-0.706, -0.073, 5.973], [-7.954, -0.073, 5.973], [-5.944, 0.827, 6.04], [-13.192, 0.827, 6.04], [-11.689, -1.812, 6.796], [-4.441, -1.812, 6.796], [-9.733, -2.536, 7.228], [-9.733, 2.509, 7.228], [-6.286, 2.542, 7.247], [-6.286, -2.503, 7.247], [-8.044, -3.778, 7.596], [-8.044, 1.267, 7.596], [-3.631, 0.718, 7.706], [-10.879, 0.718, 7.706], [-8.005, -1.235, 7.702], [-8.005, 3.81, 7.702], [-5.897, 1.255, 9.059], [-5.897, -3.79, 9.059], [-10.331, -1.828, 9.101], [-3.083, -1.828, 9.101], [-5.81, 3.787, 9.154], [-5.81, -1.258, 9.154], [-0.362, 0.016, 9.394], [-7.61, 0.016, 9.394], [-4.152, -0.022, 9.566], [-11.4, -0.022, 9.566], [-2.184, 0.693, 9.977], [-9.432, 0.693, 9.977], [-7.922, -1.827, 10.418], [-7.926, 3.226, 10.431], [-5.972, 2.509, 10.839], [-5.973, -2.534, 10.841], [-9.748, -2.521, 10.989], [-9.746, 2.524, 11.002], [-4.325, 1.254, 11.228], [-11.567, 1.257, 11.226], [-7.042, 0.707, 11.29], [-7.035, -4.336, 11.284], [-11.461, -1.273, 11.318], [-4.204, -1.269, 11.332], [-2.166, 1.259, 12.674], [-9.412, 1.266, 12.701], [-6.472, 3.235, 12.713], [-6.47, -1.803, 12.716], [-9.286, -1.274, 12.757], [-2.049, -1.284, 12.8], [-3.836, -0.02, 13.087], [-11.089, -0.021, 13.062], [-0.372, -0.038, 13.115], [-7.617, -0.029, 13.126], [-5.641, 0.682, 13.639], [-12.888, 0.689, 13.626], [-11.394, -1.789, 14.198], [-4.15, -1.778, 14.26], [-9.423, -2.581, 14.417], [-9.43, 2.45, 14.471], [-6.052, 2.484, 14.531], [-6.058, -2.571, 14.534], [-7.766, -3.762, 14.628], [-7.755, 1.284, 14.662], [-3.184, 0.759, 14.899], [-10.449, 0.713, 14.891], [-7.709, -1.323, 14.89], [-7.693, 3.737, 14.898], [-14.864, -0.502, 17.148], [-17.361, 1.162, 17.129], [-18.953, -1.103, 17.187], [-20.463, -3.352, 17.277], [-19.701, 2.886, 17.221], [-21.271, 0.651, 17.247], [-22.945, -1.581, 17.177], [-16.537, -2.703, 17.352], [-25.354, 0.07, 17.038], [-12.812, -0.24, 19.313], [-15.284, 1.449, 19.225], [-16.903, -0.734, 19.305], [-18.486, -3.027, 19.377], [-17.645, 3.147, 19.232], [-19.282, 0.901, 19.324], [-20.922, -1.335, 19.322], [-21.718, 2.602, 19.342], [-23.318, 0.335, 19.304], [-14.849, -0.498, 21.426], [-17.266, 1.184, 21.426], [-18.876, -1.059, 21.426], [-20.487, -3.301, 21.426], [-19.682, 2.865, 21.426], [-21.292, 0.623, 21.426], [-22.903, -1.619, 21.426], [-16.46, -2.74, 21.426], [-25.319, 0.062, 21.426], [-12.836, -0.218, 23.476], [-15.252, 1.464, 23.476], [-16.863, -0.778, 23.476], [-18.473, -3.02, 23.476], [-17.668, 3.145, 23.476], [-19.279, 0.903, 23.476], [-20.89, -1.339, 23.476], [-21.695, 2.585, 23.476], [-23.306, 0.343, 23.476]]}, "run_times": ["search of a film's placings with PET-MAD (108 atoms): 56 s on 16 vCPUs (AMD EPYC).", "r²SCAN+rVV10 relaxation of a slab, 5 runs (36 to 108 atoms): 74 to 461 s each on 16 vCPUs (AMD EPYC, Intel Xeon).", "r²SCAN+rVV10 levels of a slab (108 atoms): 81 s on 16 vCPUs (AMD EPYC)."]}